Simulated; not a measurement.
{"formula": "NaAg3O2", "space_group": "Ibam", "property": "relaxed structure and formation energy", "method": {"name": "r²SCAN", "program": "dft", "known_error": "On oxides and halides in our tests, it missed measured formation enthalpies by 0.07 eV per atom and volumes by 1% on average. Its competing phases and elements may have used any of our builds. Put on one zero, their energies agreed within 0.13 meV per atom in nine of ten, but about one magnetic run in fifty ended in another state."}, "notes": ["A learned potential took the relaxation's first steps, and DFT finished it. No distortion of lower symmetry was looked for, except any that an order of spins or orbitals brings, so the crystal may be unstable against one.", "The hull is built from a list of measured and predicted phases of these elements, in the same method. Most of those were relaxed by a learned potential and then loosely by DFT, which in a few left the potential's cell as it was.", "In our tests the cohesive energies of 22 transition metals missed by 0.4 eV per atom on average, and a compound carries its elements' errors in proportion.", "A label such as Ag1 counts that element's sites, in the structure's order.", "The formation energy is relative to bcc Na, fcc Ag and O₂ molecules.", "Our list of phases has no other structure of this formula, so none was compared.", "r²SCAN puts Cu's and Ag's filled d levels too high, so such a compound's gap is typically 0.8 to 1.5 eV too narrow, and can close."], "structure": {"cell": {"a": 6.115, "b": 10.451, "c": 5.953}, "sites": [["Na", "4a", 0, 0, 0.25], ["Ag", "4d", 0.5, 0, 0], ["Ag", "8e", 0.25, 0.25, 0.25], ["O", "8j", 0.2107, 0.1103, 0]], "relaxed_in": "r²SCAN", "before_relaxation": {"source": "a measured one from the Crystallography Open Database", "space_group": "Ibam", "cell": {"a": 6.159, "b": 10.439, "c": 5.972}, "sites": [["Na", "4a", 0, 0, 0.25], ["Ag", "4d", 0.5, 0, 0], ["Ag", "8e", 0.25, 0.25, 0.25], ["O", "8j", 0.2111, 0.1103, 0]]}}, "values": {"formation_energy_eV_per_atom": -0.568, "energy_above_hull_meV_per_atom": 0, "cohesive_energy_eV_per_atom": 3.13, "band_gap_eV": 0.94, "gap_is_direct": true, "least_direct_gap_eV": 0.94, "density_g_per_cm3": 6.61, "volume_Å3_per_atom": 15.85, "magnetic_order": "none", "dimensions_of_bonding": 3, "is_polar": false, "nearest_neighbours_Å": {"Ag–O": 2.1, "Na–O": 2.28}, "neighbours": {"Na": "4 O at 2.28 Å [NaO₄ tetrahedron, angles 99 to 119°]", "Ag1": "2 O at 2.11 Å (180° apart) and 2 Ag at 2.98 Å", "Ag2": "2 O at 2.10 Å (180° apart), 4 Ag (2 at 2.98 and 2 at 3.06 Å) and 2 Na at 3.03 Å", "O": "3 Ag (2 at 2.10 and 1 at 2.11 Å) and 2 Na at 2.28 Å [OAg₃Na₂ square pyramid]"}, "shortest_distances_of_other_pairs_Å": {"Na–Na": 2.98}, "lowest_mixture_of_other_formulas": [{"formula": "NaAgO2", "space_group": "P2_1/c", "share_of_atoms": 0.667, "formation_energy_eV_per_atom": -0.814, "structure_is_by_analogy": true}, {"formula": "Ag", "share_of_atoms": 0.333}], "energy_above_that_mixture_meV_per_atom": -25}, "measured": ["Measured at an unlisted temperature: a = 6.159 Å, b = 10.439 Å and c = 5.972 Å (Zeitschrift für Naturforschung B 31, 1544, 1976; COD 7209379). The relaxed volume is 0.9% smaller. In the measured cell, the relaxed fractional coordinates put every atom within 0.01 Å of its measured place.", "Measured: volume 16.00 Å³/atom (diffraction)."], "notes_on_the_results": {"notes": ["Through its 4 O, Na shares edges with 2 Na. That count leaves out Ag.", "The relaxed crystal is itself among the listed phases, one from the Materials Project, and the Materials Project or the COD lists a sample in its space group.", "No moments survive from a start with parallel spins.", "The band gap is direct, at Γ."]}, "run_times": {"relaxation_and_ground_state": ["r²SCAN single point, 3 runs (12 atoms): from 12 s (256 k-points) to 16 s (200 k-points) on 4 vCPUs (AMD EPYC), summing to 42 s.", "r²SCAN relaxation (12 atoms, 5×5×5 k-mesh, 5 steps): 6 s on 16 vCPUs (AMD EPYC).", "r²SCAN single point with band energies (12 atoms, 128 k-points, bands at 115 k-points): 6 s on 16 vCPUs (AMD EPYC).", "r²SCAN single point with band energies (12 atoms, 128 k-points, bands at 4 k-points): 9 s on 4 vCPUs (AMD EPYC).", "Together these used 6.6 vCPU-minutes."]}}